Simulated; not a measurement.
{"step": "CO* → C* + O*", "face": "RuAl(110)", "about": "Part of a network of reactions for the thermal atomic layer deposition of RuAl on itself. The slab was cut from the crystal at rev-vdW-DF2's lattice (a = 2.993 Å), and is 6.3 Å thick, with its lowest 50% of atoms held and Al and Ru outermost. In rev-vdW-DF2 its surface energy is 42% above that of the lowest face that was tried, (100), at chemical potentials midway between those of the film's equilibria with its two neighbouring solids. In rev-vdW-DF2's tests of this slab with Cl, CO and an adatom, a finer k-mesh than the energies' moved an energy of adsorption by up to 0.007 eV (0.4%), a wider cell (where the site was the same) by 0.01 eV (0.6%), and more held layers by 0.05 eV (2.7%), where the percentages are of those energies' mean size. The clean slab has no moment in rev-vdW-DF2, but r²SCAN+rVV10 has a magnetic state that is 1 meV an atom lower, which isn't used.", "method": "Plane-wave PAW DFT in our DFT code. rev-vdW-DF2 made the structures and vibrations, from starts that learned potentials proposed, and r²SCAN+rVV10, optB88-vdW and RPBE are single points on those structures. optB88-vdW is close kin to rev-vdW-DF2, so their agreement shows little, and RPBE has no dispersion, so it binds large fragments too weakly. A star marks what is adsorbed. Each fragment is alone in its cell on a clean face, where a film that grows is crowded and rough. Energies are electronic, with no zero-point energy unless they say so. The slab is Al32Ru32, with its lowest 32 atoms held, in a cell of 1.01 nm² by 22.5 Å, with a dipole correction. Its k-mesh is 2×2 shifted for structures and 3×3 for energies, which are extrapolated from a Gaussian smearing of 0.2 eV. Each energy had a search for lower electronic states. rev-vdW-DF2's also tested for a magnet, and the other methods have spin only where it found one. Wavenumbers are with the slab held still, so by the reduced mass the stretch of a bond to one of its atoms is too low, by up to about half where that atom is much the lighter. Reactants and products are each at their lowest found, and apart, from runs that aren't among those timed here. Free molecules and solids were relaxed in rev-vdW-DF2 too, in cells and meshes of their own, and each method has one cutoff for them and the slab. Atoms count as bonded within 1.22 times the sum of their covalent radii plus 0.1 Å, and hollows of different stacking aren't told apart.", "search": "The learned potential PET-MAD began 18 scans and 40 guesses with the bonds half made, and refined the lowest, which it also tried at 24 other places. Another learned potential climbed from 32 copies of the lowest tops. DFT tried 1 of the lowest paths, and a lower one may exist. Moves between sites and conformers are taken to be faster than the step. One calculator jumped between all these structures, which is the likely cause of any warning on its trajectory's energy.", "known_errors": ["Against 15 barriers of small molecules on Ru, Rh, Ir and NiAl, derived from measurements (three are those of functionals that match molecular beams, one of them RPBE), the mean absolute error was 0.41 eV (46% of the mean size) in rev-vdW-DF2, 0.50 (55%) in r²SCAN+rVV10, 0.35 (39%) in optB88-vdW and 0.16 (18%) in RPBE. On average rev-vdW-DF2 put the 7 from the gas 0.56 eV (77%) too low, the 5 splittings on the surface 0.29 eV (31%) too low and the 3 recombinations 0.28 eV (22%) too high. In rev-vdW-DF2, 29 differences between them of over 0.2 eV (0.87 on average) were 58% off, and 86% had the right sign. So rev-vdW-DF2 missed our pass mark (0.2 eV and 25%, with differences under 50% off and 85% right in sign). RPBE met it. Trends between faces are barely tested. No measured case had a halogen, a precursor or a large ligand, or was on Mo or a silicide.", "A random 162 steps were searched again on PET-MAD alone, about three times as hard and from another seed. In rev-vdW-DF2 its top was over 0.1 eV lower (about 14% of a typical barrier) in 24, and that much higher in 11. Only 10 of the lower ones were converged saddles that lead to the products, and those were at most 0.5 eV lower.", "As a test of the program alone, VASP made r²SCAN+rVV10 single points on the same structures for 1099 steps of smaller fragments without spin. Its barriers differed from our DFT code's by a mean 0.004 eV (0.6% of their mean size), and by at most 0.03."], "outcome": "The top is a saddle that was converged on DFT's forces, with a negative curvature along its mode. DFT relaxations from its two sides gave the structures before and after it. Those could stop at 0.05 eV/Å, so either may be a shelf and no true minimum.", "top_above_the_reactants_eV": {"rev-vdW-DF2": 1.72, "r²SCAN+rVV10": 1.76, "optB88-vdW": 1.74, "RPBE": 2.13, "range": "0.41 eV, 22% of their mean size (0.04 eV without RPBE)"}, "top_above_the_free_molecule_eV": {"rev-vdW-DF2": -0.53, "r²SCAN+rVV10": -0.66, "optB88-vdW": -0.46, "RPBE": 0.23, "range": "0.89 eV, 189% of their mean size (0.20 eV without RPBE)", "signs": "differ, but only by RPBE's"}, "reaction_energy_eV": {"rev-vdW-DF2": -0.01, "r²SCAN+rVV10": -0.24, "optB88-vdW": 0.01, "RPBE": 0.45, "range": "0.69 eV, 389% of their mean size (0.25 eV without RPBE)", "signs": "differ, but only by RPBE's"}, "rates": {"about": "By transition-state theory, at kT/h over the highest in free energy of the top and the two sides, with no tunnelling, diffusion or count of equivalent paths. Where two fragments meet, a constant is per site, and is to be multiplied by both coverages. The adsorbate's atoms vibrate harmonically on a rigid slab, with imaginary modes and those under 50 cm⁻¹ raised to that, which understates the entropy of what is loosely bound.", "°C": [200, 300, 400], "forward": {"rev-vdW-DF2_zero_point_change_to_the_top_eV": -0.08, "rev-vdW-DF2_prefactor_over_the_top_at_300_°C_per_s": "5.2e+11", "log10_rate_constant_per_s": {"rev-vdW-DF2": [-5.9, -2.8, -0.6], "r²SCAN+rVV10": [-6.2, -3.1, -0.8], "optB88-vdW": [-6.1, -3.0, -0.8], "RPBE": [-10.2, -6.3, -3.6], "range": [4.3, 3.5, 3.0], "range_without_RPBE": [0.3, 0.3, 0.2]}}, "backward": {"rev-vdW-DF2_zero_point_change_to_the_top_eV": -0.03, "rev-vdW-DF2_prefactor_over_the_top_at_300_°C_per_s": "5.5e+12", "log10_rate_constant_per_s": {"rev-vdW-DF2": [-5.5, -2.3, 0.0], "r²SCAN+rVV10": [-8.2, -4.5, -1.9], "optB88-vdW": [-5.5, -2.3, 0.0], "RPBE": [-4.8, -1.7, 0.5], "range": [3.4, 2.8, 2.4], "range_without_RPBE": [2.7, 2.2, 1.9]}}, "from_the_gas": {"about": "Of an ideal gas that is trapped at every collision, and then either leaves or takes this step, on 15 sites a nm².", "collisions_per_site_and_s_at_10_Pa": [15000.0, 14000.0, 13000.0], "log10_chance_per_collision": {"rev-vdW-DF2": [0.0, 0.0, -0.2], "r²SCAN+rVV10": [0.0, 0.0, 0.0], "optB88-vdW": [0.0, -0.2, -0.5], "RPBE": [-6.3, -5.8, -5.4], "range": [6.3, 5.8, 5.4], "range_without_RPBE": [0.0, 0.2, 0.5]}}}, "in_rev-vdW-DF2": {"apart": {"CO*": "C to 1 Ru", "C*": "C to 2 Al and 2 Ru", "O*": "O to 1 Al and 2 Ru"}, "along_the_path": {"before": {"eV_against_the_top_on_the_structures_mesh": -1.64, "parting_C1–O2_Å": 1.19, "bonded": "C to 2 Ru"}, "top": {"eV_against_the_top_on_the_structures_mesh": 0.0, "parting_C1–O2_Å": 1.71, "bonded": "C to 1 Al and 2 Ru; O to 2 Al and 1 Ru"}, "after": {"eV_against_the_top_on_the_structures_mesh": -1.51, "parting_C1–O2_Å": 3.04, "bonded": "C to 1 Al and 2 Ru; O to 2 Al and 1 Ru"}}, "at_the_top": {"bonds_to_the_slab_Å": {"C1–Ru(s)": [1.9, 1.9], "C1–Al(s)": [2.32], "O2–Al(s)": [1.87, 2.12], "O2–Ru(s)": [2.27]}, "own_bonds_Å": {"C1–O2": 1.71}, "bader_charge_e": -1.56, "bader_charges_e": {"C1": -0.37, "O2": -1.19}, "work_function_eV": {"clean": 4.91, "with_it": 5.17}, "d_band_centre_of_the_bonded_atoms_when_clean_eV": -0.83, "largest_move_of_a_slab_atom_Å": 0.21, "wavenumbers_cm-1": "486i 226 314 444 514 568", "structure_Å": "C1 0.00 0.00 1.19; O2 0.51 -1.62 1.32; Al(s) 1.70 -1.03 0.00; Ru(s) 0.65 1.39 0.07; Ru(s) -1.17 -0.88 -0.02; Al(s) -0.09 -3.28 0.14"}}, "notes": ["No barrier was sought between the gas and its adsorbed state."], "run_times": ["a search for a fragment's poses with the learned potential PET-MAD (66 atoms): 225 s on 16 vCPUs (Intel Xeon).", "a search for a step's saddles with the learned potential PET-MAD (66 atoms): 515 s on 16 vCPUs (AMD EPYC).", "rev-vdW-DF2 search for a saddle and its ends in our DFT code, with the learned potential PET-MAD choosing the steps (66 atoms): 357 s on 16 vCPUs (Intel Xeon).", "rev-vdW-DF2 relaxation of a slab in our DFT code (64 atoms): 22 s on 16 vCPUs (AMD EPYC).", "rev-vdW-DF2 single point on a slab in our DFT code, with a search for lower electronic states, 3 runs (64 to 66 atoms): 40 to 566 s each on 16 vCPUs (Intel Xeon).", "r²SCAN+rVV10 single point on a slab in our DFT code, with a search for lower electronic states, 2 runs (64 to 66 atoms): 60 to 79 s each on 16 vCPUs (AMD EPYC).", "optB88-vdW single point on a slab in our DFT code, with a search for lower electronic states, 2 runs (64 to 66 atoms): 61 to 66 s each on 16 vCPUs (Intel Xeon).", "RPBE single point on a slab in our DFT code, with a search for lower electronic states, 2 runs (64 to 66 atoms): 22 to 31 s each on 16 vCPUs (Intel Xeon).", "searches for saddles and their ends with a learned potential, and not DFT (66 atoms): 16 s on one shared H100.", "rev-vdW-DF2 force constants of an adsorbate by finite differences in our DFT code (66 atoms): 209 s on 16 vCPUs (Intel Xeon)."]}